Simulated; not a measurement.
{"formula": "IrB", "space_group": "P4/nmm", "property": "optical response and colour of a metal", "method": {"name": "r²SCAN", "program": "dft", "known_error": "In our tests on 21 metals, its reflectance near 633 nm missed the measured one by 4 percentage points in the median, but by 19 to 28 in copper, TiN and AuAl₂, and in an earlier test by 38 in VN."}, "notes": ["The spectrum is that of independent particles, without local fields or spin–orbit coupling. The free electrons' damping isn't calculated, but taken as 0.1 eV. The transitions between bands are smeared by 0.1 eV, and their lifetimes, which would smooth peaks and dips, are left out.", "A reflectance is a flat surface's at normal incidence, and the colour is that of its mirror reflection in daylight. They and ε are means over polarisations. The film is free-standing and has that mean ε, and the sunlight is AM1.5G. The sphere is far smaller than the wavelength, and a value for a range is a mean over photon energy.", "The lowest plasmon is taken as the first energy at which ε₁ rises through zero with an ε₂ under 2, or under 5 if that zero is sharp. The strongest peak of energy loss can lie far higher. Over 8 eV ε₁ often grazes zero, so the plasmon can be many eV wide, and another zero could have counted. Its energy hasn't been tested against measurement."], "values": {"unscreened_plasma_energy_of_free_electrons_eV": 5.22, "least_unscreened_plasma_energy_over_polarisations_eV": 3.41, "polarisation_of_plasmon_and_onset": "across c", "lowest_plasmon_eV": 11.55, "interband_onset_eV": null, "reflectance_percent": {"450 nm": 57, "550 nm": 58, "633 nm": 62, "650 nm": 62}, "permittivity_at_633_nm": {"ε1": -5.3, "ε2": 24}, "interband_ε2": {"0.5 eV": 9.1, "0.75 eV": 14, "1 eV": 30, "1.25 eV": 36, "1.5 eV": 40, "2 eV": 23, "3 eV": 8.9, "5 eV": 13}, "plasmonic_quality_−ε1/ε2_at_633_nm": 0.22, "colour_CIELAB": {"L*": 81, "a*": 1, "b*": 2, "C*": 2}, "sunlight_absorbed_by_an_opaque_piece_percent": 40, "daylight_through_a_10_nm_film_percent": 22, "width_of_hyperbolic_range_eV": 0.0, "absorption_of_a_small_sphere_in_water_um2_per_um3": {"400 to 700 nm": 14, "700 to 1350 nm": 2.9}, "mean_interband_ε2_from_800_to_2500_nm": 27}, "structure": {"origin_choice": 2, "cell": {"a": 2.861, "c": 5.22}, "sites": [["Ir", "2c", 0.25, 0.25, 0.3011], ["B", "2a", 0.75, 0.25, 0]], "relaxed_in": "r²SCAN", "starting_structure": "a calculated one from the Alexandria database"}, "ground_state": {"method": "r²SCAN", "program": "dft", "energy_above_hull_meV_per_atom": 44, "magnetic_order": "none"}, "notes_on_the_results": {"notes": ["The free electrons' plasma energy is 5.22 eV (5.9 across c and 3.4 along c). The plasmon is given for light polarised across c, where the crystal conducts best. That polarisation's ε₁ first rises through zero at 0.80 eV, but with an ε₂ of 32 that is too damped to count as a plasmon. The lowest zero that is sharp, or has little loss, is the plasmon at 11.55 eV.", "Up to 8 eV, the mean ε₂ of the transitions between bands has local peaks of 40 at 1.4 eV, 14 at 4.9 eV and 9.3 at 7.2 eV. For light polarised across c, the ε₂ of the transitions between bands is already over 1 at 0.3 eV, the lowest energy that is looked at, so no onset is given. A clear window, in which it stays under 1 just above the plasmon, is looked for only where the plasmon lies under 5 eV.", "At 633 nm, by axis, ε is −12 + 26i across c and 9.0 + 21i along c. Depending on the polarisation, it reflects 68% across c and 49% along c, a contrast of 18 points by the unrounded values.", "Between 0.5 and 5 eV, a small sphere of it in water absorbs with its most prominent peak at 3.27 eV, where its cross-section for each volume is 36 μm² per μm³ and ε is −2.3 + 6.6i for the polarisation that absorbs most. The sphere's plasmon needs ε₁ near −3.5 and a small ε₂.", "From 1.39 eV to 3.60 eV, ε₁ is negative for one polarisation and positive for another, and that is the widest of several such stretches. But to count as hyperbolic it has to be larger in size than ε₂ in both, and no such range is 0.05 eV wide. Within that stretch it comes nearest at 2.80 eV, where ε is −8.8 + 10i across c and 14 + 10i along c.", "The remaining notes are on the crystal's structure and ground state.", "The crystal lies 44 meV per atom above another structure of this formula, one built by analogy with a form of CoB, in space group Cmcm."]}, "run_times": {"this_property": ["r²SCAN single point with independent-particle optics (4 atoms, 1,440 k-points, 25 empty bands, k·p interpolation between the k-points): 3.3 min on 4 vCPUs (AMD EPYC)."]}}